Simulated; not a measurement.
{"formula": "AgBi2SnS5", "space_group": "Cmc2_1", "property": "relaxed structure and formation energy", "method": {"name": "r²SCAN+rVV10", "program": "dft"}, "notes": ["A learned potential took the relaxation's first steps, and DFT finished it. No distortion of lower symmetry was looked for, except any that an order of spins or orbitals brings, so the crystal may be unstable against one.", "The values with spin–orbit coupling rest on a further run, with no atom moved. All the others leave it out. In our tests on four compounds of Pb, formation energies lay 0.12 eV per atom below measured enthalpies on average without the coupling, and 0.03 below with it.", "The hull is built from a list of measured and predicted phases of these elements, in the same method. Most of those were relaxed by a learned potential and then loosely by DFT, which in a few left the potential's cell as it was.", "In our tests the cohesive energies of 22 transition metals missed by 0.4 eV per atom on average, and a compound carries its elements' errors in proportion.", "Without spin–orbit coupling, which lowers free atoms of Tl, Pb, Bi and Po, the cohesive energy is too high.", "The states at the Fermi level are averaged over about 0.1 eV.", "A label such as Bi1 counts that element's sites, in the structure's order.", "Our list of phases has no other structure of this formula, so none was compared.", "r²SCAN+rVV10 puts Cu's and Ag's filled d levels too high, so such a compound's gap is typically 0.6 to 1.1 eV too narrow, and can close."], "values": {"formation_energy_eV_per_atom": -0.329, "energy_above_hull_meV_per_atom": 96, "cohesive_energy_eV_per_atom": 3.34, "band_gap_eV": 0.0, "states_at_fermi_level_per_eV_per_atom": 0.27, "unenhanced_sommerfeld_coefficient_mJ_per_K2_per_mol_of_atoms": 0.64, "density_g_per_cm3": 6.24, "volume_Å3_per_atom": 23.81, "magnetic_order": "none", "formation_energy_with_spin_orbit_eV_per_atom": -0.265, "band_gap_with_spin_orbit_eV": 0.0, "states_at_fermi_level_with_spin_orbit_per_eV_per_atom": 0.32, "dimensions_of_bonding": 3, "is_polar": true, "nearest_neighbours_Å": {"Ag–S": 2.44, "Sn–S": 2.55, "Bi–S": 2.66}, "neighbours": {"Ag": "5 S at 2.44 to 2.98 Å [distorted AgS₅ trigonal bipyramid]", "Bi1 and Bi2": "6 S at 2.66 to 3.18 Å", "Sn": "6 S (3 at 2.55 to 2.57 and 3 at 2.88 to 2.91 Å)", "S1": "1 Ag at 2.44 Å and 4 Bi (2 at 2.87 and 2 at 2.92 Å)", "S2": "1 Sn at 2.55 Å, 2 Bi at 2.76 Å and 1 Ag at 2.98 Å", "S3": "2 Sn at 2.57 Å, 1 Ag at 2.79 Å and 1 Bi at 3.04 Å", "S4": "3 Bi (2 at 2.76 and 1 at 3.18 Å) and 2 Sn at 2.91 Å", "S5": "2 Ag at 2.56 Å, 2 Bi at 2.66 and 2.73 Å and 1 Sn at 2.88 Å"}, "shortest_distances_of_other_pairs_Å": {"Ag–Sn": 3.62, "Bi–Sn": 3.69, "Bi–Bi": 3.79, "Ag–Ag": 3.86, "Sn–Sn": 3.86}, "lowest_mixture_of_other_formulas": [{"formula": "Bi2S3", "space_group": "Pnma", "share_of_atoms": 0.556, "formation_energy_eV_per_atom": -0.454, "structure_is_from": "the Materials Project"}, {"formula": "SnS2", "space_group": "P-3m1", "share_of_atoms": 0.333, "formation_energy_eV_per_atom": -0.521, "structure_is_from": "the Materials Project"}, {"formula": "Ag", "share_of_atoms": 0.111}], "energy_above_that_mixture_meV_per_atom": 96}, "structure": {"cell": {"a": 3.863, "b": 16.663, "c": 13.317}, "sites": [["Ag", "4a", 0, 0.0553, 0], ["Bi", "4a", 0, 0.3672, 0.1877], ["Bi", "4a", 0, 0.4206, 0.7909], ["Sn", "4a", 0, 0.268, 0.4353], ["S", "4a", 0, 0.0021, 0.6684], ["S", "4a", 0, 0.1149, 0.4323], ["S", "4a", 0, 0.2154, 0.0606], ["S", "4a", 0, 0.2304, 0.7722], ["S", "4a", 0, 0.4343, 0.3748]], "relaxed_in": "r²SCAN+rVV10", "before_relaxation": {"source": "a calculated one from the Alexandria database", "space_group": "Cmc2_1", "cell": {"a": 3.929, "b": 16.691, "c": 13.775}, "sites": [["Ag", "4a", 0, 0.0579, 0], ["Bi", "4a", 0, 0.3624, 0.1907], ["Bi", "4a", 0, 0.4266, 0.7868], ["Sn", "4a", 0, 0.2624, 0.4285], ["S", "4a", 0, 0.0064, 0.6636], ["S", "4a", 0, 0.1081, 0.4213], ["S", "4a", 0, 0.2211, 0.0508], ["S", "4a", 0, 0.2375, 0.7661], ["S", "4a", 0, 0.4287, 0.3742]]}}, "notes_on_the_results": {"notes": ["Through its 5 S, Ag shares edges with 2 Bi and 2 Sn, and corners with 2 Ag (Ag–S–Ag 98°), 7 Bi and 1 Sn. Through its 6 S, Bi1 shares faces with 1 Bi and 1 Sn, edges with 2 Bi, and corners with 5 Ag, 4 Bi (Bi–S–Bi 128 to 138°) and 4 Sn. Through its 6 S, Bi2 shares a face with 1 Bi, edges with 2 Ag, 2 Bi and 2 Sn, and corners with 2 Ag, 4 Bi (Bi–S–Bi 128 to 138°) and 1 Sn. Through its 6 S, Sn shares a face with 1 Bi, edges with 2 Ag, 2 Bi and 2 Sn, and corners with 1 Ag and 5 Bi.", "The formation energy is relative to fcc Ag, rhombohedral Bi, grey Sn and orthorhombic S₈.", "No lower state came from starting with parallel or opposed spins. The first, coarse run had moments, which died in the relaxation.", "Its electrons could fill whole bands, but these overlap the next by at least 0.71 eV."], "on_the_method": {"known_error": "On compounds with a large volume per atom in our tests, it missed measured formation enthalpies by 0.06 eV per atom and volumes by 1.7% on average. Its competing phases and elements may have used any of our builds. Put on one zero, their energies agreed within 0.13 meV per atom in nine of ten, but about one magnetic run in fifty ended in another state."}}, "run_times": {"relaxation_and_ground_state": ["The learned potential PET-MAD, first guess at the structure, which DFT may not use (18 atoms): 10 s on 4 vCPUs (AMD EPYC).", "r²SCAN+rVV10 single point (18 atoms, 24 k-points, spin-polarised): 39 s on 4 vCPUs (AMD EPYC).", "r²SCAN+rVV10 single point, 9 runs: from 11 s (18 atoms, 96 k-points, light settings) to 49 s (36 atoms, 48 k-points, spin-polarised, light settings) on 16 vCPUs (AMD EPYC), summing to 4.0 min.", "r²SCAN+rVV10 relaxation, 2 runs (18 atoms, 96 k-points, spin-polarised, 8 steps): 53 to 59 s each on 16 vCPUs (AMD EPYC).", "r²SCAN+rVV10 single point with band energies, 3 runs (18 atoms, 120 k-points): from 14 s (bands at 7 k-points) to 38 s (bands at 122 k-points) on 16 vCPUs (AMD EPYC), summing to 69 s.", "r²SCAN+rVV10 single point with density of states (18 atoms, 81 k-points, 648-point k-mesh for the density of states): 24 s on 16 vCPUs (AMD EPYC).", "r²SCAN+rVV10+SOC single point with density of states (18 atoms, 81 k-points, 648-point k-mesh for the density of states): 90 s on 16 vCPUs (AMD EPYC).", "Together these used 2.4 vCPU-hours."]}}